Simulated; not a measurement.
{"formula": "GaNbO4", "space_group": "I4_1md", "property": "spontaneous polarisation and its reversal", "method": {"name": "r²SCAN, by the Berry phase along a path from a relaxed non-polar structure, at 0 K", "program": "The DFT code, with our own scripts for that structure, the path, the branch and the barrier", "known_error": "In our tests on 22 ferroelectric phases, the polarisation at 0 K was typically 28% from the one measured at finite temperature and usually too high, by half or more in all five with barriers under 5 meV per atom. At worst it was 6.6 times the measured one in SrBi₂Ta₂O₉ and 3.5 times in Sn₂P₂S₆, or 1.9 and 2.3 times other published values, which we took up only after seeing those misses. No measurement tests the barrier or the field."}, "notes": ["The polarisation by this route is the change from the reference, a non-polar structure halfway to the reversed crystal, on the one branch that the Berry phase follows over 7 points of a path from there to the crystal, which are interpolated and not relaxed. It is the charge that this route carries, and one that moves other atoms, or turns whole molecules, can give another size or the opposite sign.", "The reference was relaxed with its symmetry held, and is given with its own axes, origin and order of sites.", "The ideal field comes from the path's steepest slope of the energy against the polarisation, with the whole crystal turning over at once. Real crystals switch at far lower fields, by moving the walls between domains, if they don't break down first.", "References were sought only in the crystal's primitive cell. An antipolar order that needs a larger cell wasn't tried, and could lie far lower, even below the crystal.", "The remaining notes are on the crystal's structure and ground state.", "The gap in r²SCAN is typically 20 to 30% too narrow, by our tests."], "caution": "Some of these results are doubtful; see the notes after them.", "structure": {"cell": {"a": 6.566, "c": 6.049}, "sites": [["Ga", "4a", 0, 0, 0], ["Nb", "4a", 0, 0, 0.4901], ["O", "8b", 0, 0.1956, 0.7546], ["O", "8b", 0, 0.2006, 0.2592]], "relaxed_in": "r²SCAN", "starting_structure": "a calculated one from the Alexandria database"}, "values": {"spontaneous_polarisation_μC_per_cm2": null, "switching_barrier_upper_bound_meV_per_atom": 177, "polar_well_depth_upper_bound_meV_per_atom": 70.7, "ideal_switching_field_upper_bound_MV_per_cm": 81.4, "polarisation_by_this_route_μC_per_cm2": 122, "its_components_along_the_axes_μC_per_cm2": {"c": 122}, "quanta_between_branches_μC_per_cm2": {"c": 74.3}, "shifts_along_the_polarisation_Å": {"Ga": 0.71, "Nb": 0.65, "O1": 0.47, "O2": -0.47}, "reference_band_gap_eV": 3.36, "reference_energy_above_the_crystal_meV_per_atom": 70.7, "reference_structure": {"space_group": "I4_1/amd", "origin_choice": 2, "cell": {"a": 6.42, "c": 6.449}, "sites": [["Ga", "4a", 0, 0.75, 0.125], ["Nb", "4b", 0, 0.25, 0.375], ["O", "16h", 0, 0.0578, 0.6706]]}}, "ground_state": {"method": "r²SCAN", "program": "dft", "energy_above_hull_meV_per_atom": 52, "magnetic_order": "none"}, "notes_on_the_results": {"notes": ["The polarisation is given as this route's and not as the crystal's, since the crystal nearly has a centre of symmetry but for the order of its elements. The route takes ions to other sites, and the crystal's own distortion may give far less.", "The shifts of the crystal's sites run from the reference to the crystal, and are measured from the mean of the O atoms. The largest shift in any direction is 0.84 Å, of O.", "The path has a hump, 50% of the way from the crystal to the reference. It may be far smaller or absent on a better path, and another route could be easier. Without the hump, the barrier would be the reference's own height.", "The path has a gap at every point that was calculated.", "Another reference, in space group I4_1/amd, lies 431 meV per atom above the crystal. It gives no polarisation, since it has no gap, or one under 0.15 eV, in r²SCAN (whose gaps are usually too narrow).", "The search went on to far references, which take a large shear, or a shift of over 1.2 Å for some atom or 0.56 Å as a root mean square, but any that DFT was given couldn't be relaxed, or changed too far as it relaxed.", "The remaining notes are on the crystal's structure and ground state.", "The crystal lies 52 meV per atom above another structure of this formula, one from the Materials Project in space group C2/m."]}, "run_times": {"this_property": ["r²SCAN relaxation, 6 runs (12 atoms): from 8 s (4×4×4 k-mesh, 2 steps) to 25 s (4×4×4 k-mesh, 12 steps) on 4 vCPUs (AMD EPYC), summing to 95 s.", "r²SCAN relaxation (12 atoms, 320 k-points, 2 steps): 8 s on 16 vCPUs (AMD EPYC).", "r²SCAN single point, 3 runs (12 atoms): from 12 s (256 k-points) to 19 s (9×9×9 k-mesh) on 4 vCPUs (AMD EPYC), summing to 43 s.", "r²SCAN single point with band energies, 3 runs (12 atoms): from 7 s (4×4×4 k-mesh, bands at 17 k-points) to 13 s (7×7×7 k-mesh, bands at 19 k-points) on 4 vCPUs (AMD EPYC), summing to 32 s.", "r²SCAN single point with band energies, 2 runs (12 atoms, 7×7×7 k-mesh): 8 s (bands at 150 k-points) and 13 s (bands at 467 k-points) on 16 vCPUs (AMD EPYC).", "r²SCAN single point with Berry-phase polarisation, 7 runs (12 atoms, 6×6×6 k-mesh): 10 to 14 s each on 4 vCPUs (AMD EPYC), summing to 77 s.", "Together these used 24 vCPU-minutes."]}}